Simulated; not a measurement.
{"series": "A molecule breaks one of a surface atom's bonds (the etchant: F₂; the proton's relay: none; the surface: Si₀.₅Ge₀.₅(100)-(2×1), with one H on each dimer atom; the site: 1; the atom's end groups: H; the atom's bonds to the solid: 3; the kind of bond: one to the solid)", "what_changes": "the bond", "about": "These values are gathered from the members' own records, and the series may have further members that aren't given here. A pair of members is compared in the methods that have both. The methods disagree on it if two put it in opposite orders, each by more than any stated margin, and it's otherwise too close to tell if one is within that margin. Signs are counted likewise. A percentage is null where the mean size is within the margin. Agreement between methods doesn't show that they're right.", "quantities": [{"quantity": "the reaction energy, in eV", "methods_and_checks": ["Plane-wave PAW DFT on slabs in the DFT code, with no zero-point terms. A learned potential proposed the structures, r²SCAN+rVV10 converged them, and any other method is a single point on those. Where 17 saddles from the same search were set against experiments, mostly for small molecules on silicon and metals, r²SCAN+rVV10's energy from the gas was off by 0.38 eV on average (70% of their mean size), and too low in 16. Against seven measured activation energies of eliminations from silanes, halodisilanes and germanes in the gas, r²SCAN+rVV10 with zero-point terms was off by 0.18 eV on average (8%), and missed our mark on the changes between like reactions (0.28 eV off, or about 100% of their mean size). On those molecules ωB97M-V (7%) and CCSD(T) (5%) met our marks. The highest step of one atom's removal didn't predict the measured activation energies of eight whole etches of Si and SiO₂, and missed our mark. Three of those, all by halogens or their atoms, had a stage for which no path to a stable product was found, and the other five were off by 0.8 eV on average (about 80%). RPBE has no dispersion term, so can put a state that dispersion binds, as it does a large adsorbed molecule, far too high. The methods' agreement is therefore also counted without it."], "members": [{"member": "to *Ge (a back bond)", "note": "Its own record lists a doubt. A search for the etchant's first reaction there has a record of its own. It's to the lowest product found. The first search's product gives -5.56 eV in r²SCAN+rVV10. ", "r²SCAN+rVV10": -5.83, "HSE06-D3(BJ)": -5.56, "rev-vdW-DF2": -5.57, "RPBE": -5.04, "ωB97M-V": -5.85}, {"member": "to *SiH (a dimer bond)", "note": "Its own record lists a doubt. A search for the etchant's first reaction there has a record of its own. It's to the lowest product found. The first search's product gives -7.13 eV in r²SCAN+rVV10.", "r²SCAN+rVV10": -7.21, "HSE06-D3(BJ)": -7.06, "rev-vdW-DF2": -6.88, "RPBE": -6.37, "ωB97M-V": -7.3}], "agreement": {"margin": 0.03, "all methods but RPBE": {"on_each_member's_sign": {"agree": 2, "disagree": 0}, "on_each_pair's_order": {"agree": 1, "disagree": 0}}, "all methods": {"on_each_member's_sign": {"agree": 2, "disagree": 0}, "on_each_pair's_order": {"agree": 1, "disagree": 0}}, "HSE06-D3(BJ) against r²SCAN+rVV10": {"on_each_member's_sign": {"agree": 2, "disagree": 0}, "on_each_pair's_order": {"agree": 1, "disagree": 0}, "mean_difference": 0.21, "mean_absolute_difference_as_percent_of_the_mean_size": 3.2, "mean_absolute_difference_in_changes_between_members_as_percent_of_their_mean_size": 8.7}, "rev-vdW-DF2 against r²SCAN+rVV10": {"on_each_member's_sign": {"agree": 2, "disagree": 0}, "on_each_pair's_order": {"agree": 1, "disagree": 0}, "mean_difference": 0.295, "mean_absolute_difference_as_percent_of_the_mean_size": 4.5, "mean_absolute_difference_in_changes_between_members_as_percent_of_their_mean_size": 5.1}, "ωB97M-V against r²SCAN+rVV10": {"on_each_member's_sign": {"agree": 2, "disagree": 0}, "on_each_pair's_order": {"agree": 1, "disagree": 0}, "mean_difference": -0.055, "mean_absolute_difference_as_percent_of_the_mean_size": 0.8, "mean_absolute_difference_in_changes_between_members_as_percent_of_their_mean_size": 5.1}, "RPBE against r²SCAN+rVV10": {"on_each_member's_sign": {"agree": 2, "disagree": 0}, "on_each_pair's_order": {"agree": 1, "disagree": 0}, "mean_difference": 0.815, "mean_absolute_difference_as_percent_of_the_mean_size": 12.5, "mean_absolute_difference_in_changes_between_members_as_percent_of_their_mean_size": 3.6}}}]}